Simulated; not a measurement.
{"formula": "CaGa2Se4", "space_group": "Cccm", "property": "electronic permittivity and Born charges", "method": {"name": "HSE06 perturbation theory, with the ions held, on the structure from r²SCAN+rVV10", "program": "dft", "known_error": "In our tests of HSE06 on 19 crystals without moments, the electronic permittivity was typically 2% from the measured one, and at worst 35% too low."}, "notes": ["The indices and the reflectance, at normal incidence, hold well below the gap and above the vibrations, and the polarisability is by Clausius and Mossotti's relation. A single permittivity is a mean over directions, and the single index and the reflectance follow from the mean electronic permittivity. The principal indices are listed lowest first, and the birefringence is their spread.", "Tensors have x along a and y in the plane of a and b, and a Born tensor is that of the atom at its site's listed position, with a row for each direction of the field. An element's sites are numbered in the structure's order.", "The structure's stability wasn't tested in HSE06.", "The remaining notes are on the crystal's structure and ground state.", "The gap in r²SCAN+rVV10 is typically 20 to 30% too narrow, by our tests."], "values": {"electronic_permittivity": 6.16, "refractive_index": 2.48, "principal_refractive_indices": [2.369, 2.378, 2.687], "birefringence": 0.319, "reflectance_below_the_gap": 0.181, "electronic_polarisability_Å3_per_formula_unit": 26.3, "electronic_permittivity_tensor": [[7.22, 0, 0], [0, 5.65, 0], [0, 0, 5.61]], "born_charges_e": [{"site": "Ca", "mean": 2.67, "tensor": [[2.02, 0, 0], [0, 2.98, 0], [0, 0, 3.01]]}, {"site": "Ga", "mean": 2.66, "tensor": [[3.6, -0.27, 0], [0.01, 2.22, 0], [0, 0, 2.16]]}, {"site": "Se1", "mean": -1.99, "tensor": [[-2.31, -0.31, 0], [-0.33, -1.59, 0], [0, 0, -2.07]]}, {"site": "Se2", "mean": -2.01, "tensor": [[-2.3, 0.19, 0], [0.25, -2.12, 0], [0, 0, -1.6]]}]}, "structure": {"cell": {"a": 6.252, "b": 10.542, "c": 10.581}, "sites": [["Ca", "4a", 0, 0, 0.25], ["Ga", "8l", 0.0018, 0.2639, 0], ["Se", "8k", 0.25, 0.25, 0.1746], ["Se", "8l", 0.2296, 0.9236, 0]], "relaxed_in": "r²SCAN+rVV10", "starting_structure": "a calculated one from the Alexandria database"}, "ground_state": {"method": "r²SCAN+rVV10", "program": "dft", "energy_above_hull_meV_per_atom": 10, "magnetic_order": "none"}, "notes_on_the_results": {"notes": ["The remaining notes are on the crystal's structure and ground state.", "The crystal lies 10 meV per atom above another structure of this formula, a measured one (COD 1537523) in space group Fddd."]}, "run_times": {"this_property": ["HSE06 single point (14 atoms, 18 k-points): 16 s on 16 vCPUs (Intel Xeon).", "HSE06 DFPT permittivity and Born charges with their ground state (14 atoms, 18 k-points, further k-points of its own for the field's response): 4.5 min on 32 vCPUs (Intel Xeon).", "Together these used 2.5 vCPU-hours."]}}